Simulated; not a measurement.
{"formula": "Ba2RhPt4Sb3", "space_group": "P-4m2", "property": "magnetic ground state among collinear orders", "method": {"name": "r²SCAN", "program": "dft", "known_error": "On metals with no moment on V to Ni or in an f shell in our tests, it told rightly whether a magnet has a net moment or is an antiferromagnet in 4 of 7, gave moments to 7 of 18 that have no magnetic order, and made weak magnets' moments several times too large. Its competing phases and elements may have used any of our builds. Put on one zero, their energies agreed within 0.13 meV per atom in nine of ten, but about one magnetic run in fifty ended in another state."}, "notes": ["The moments are spins alone, and a site's is that within a sphere whose radius is about 0.4 of its atom's shortest bond.", "A label such as Pt3 counts that element's sites, in the structure's order.", "The values with spin–orbit coupling rest on a further run, with no atom moved and the spins started along c. All the others leave it out.", "The magnetic orders were compared without spin–orbit coupling, which is strong on Rh, and can change which is lowest.", "r²SCAN can give a metal moments that are too large, or that the real one lacks, and can choose the wrong order."], "caution": "Some of these results are doubtful; see the notes after them.", "structure": {"cell": {"a": 4.703, "c": 10.55}, "sites": [["Ba", "2g", 0, 0.5, 0.2456], ["Rh", "1a", 0, 0, 0], ["Pt", "1c", 0.5, 0.5, 0.5], ["Pt", "1d", 0, 0, 0.5], ["Pt", "2g", 0, 0.5, 0.8817], ["Sb", "1b", 0.5, 0.5, 0], ["Sb", "2g", 0, 0.5, 0.6262]], "relaxed_in": "r²SCAN", "starting_structure": "a calculated one from the Alexandria database"}, "values": {"magnetic_order": "ferromagnetic", "kind_of_order_is_decided_in_this_method": true, "net_moment_μB_per_formula_unit": 1.34, "magnetisation_T": 0.067, "site_moments_μB": {"Rh": 0.92, "Pt3": 0.16}, "spin_polarisation_at_fermi_level_percent": -6, "with_spin_orbit": {"sizes_of_spin_moments_μB": {"Rh": 0.82, "Pt": {"from": 0.0, "to": 0.14}}, "net_spin_moment_μB_per_formula_unit": 1.13}, "without_it_on_the_same_k_points": {"sizes_of_spin_moments_μB": {"Rh": 0.86, "Pt": {"from": 0.0, "to": 0.15}}, "net_spin_moment_μB_per_formula_unit": 1.18}, "list_of_orders": [{"order": "parallel spins", "energy_meV_per_magnetic_atom": 0}, {"order": "spins opposed in none of the Rh–Rh pairs at 4.70 Å and all at 10.55 Å", "energy_meV_per_magnetic_atom": 6.4}, {"order": "spins opposed in 1/4 of the Rh–Rh pairs at 4.70 Å and none at 10.55 Å", "energy_meV_per_magnetic_atom": 31}, {"order": "spins opposed in half of the Rh–Rh pairs at 4.70 Å and all at 10.55 Å (0.6 μB on Rh)", "energy_meV_per_magnetic_atom": 37}]}, "ground_state": {"method": "r²SCAN", "program": "dft", "energy_above_hull_meV_per_atom": 95}, "notes_on_the_results": {"notes": ["By their coarse meshes of k-points, the list's energies can be several meV off.", "The polarisation is averaged over about 0.1 eV, and is negative since it favours the minority spin.", "This is the lowest state found from eight collinear starts. The list's distances and energies, per Rh, are from rougher runs with fewer k-points, on the structure relaxed from parallel spins. With the full k-points, and relaxed only where that promised a gain, the best other state lies 6.4 meV per Rh higher. The list leaves out further states, from +43 up."]}}